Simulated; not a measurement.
{"formula": "ZnSnSbP", "space_group": "Cc", "property": "Seebeck coefficient against doping and temperature", "of": {"carriers": "electrons"}, "method": {"name": "Boltzmann equation at a constant relaxation time, on r²SCAN's bands with spin–orbit coupling and without rVV10", "program": "The DFT code and BoltzTraP2 26.3.1", "known_error": "In our tests on 18 doped crystals with gaps under 1 eV in r²SCAN, it missed 76 measured coefficients by 24 μV/K in the median, and nine in ten by under 100."}, "notes": ["BoltzTraP2 interpolated the bands from 730 k-points that symmetry leaves distinct, and misses further points near the edges by about 3 meV.", "The undoped values hang on the gap, and the coefficient above all on the assumption that electrons and holes have the same relaxation time. At 300 and 600 K they hold only for a perfect crystal, since a real one's defects can outnumber so few carriers. At 300 K the coefficient can be tens of μV/K off, since the sums count no state over 18 kT from the Fermi level.", "Each mass is that of one parabolic band with as many electrons and the same conductivity or Seebeck coefficient. Those are of the electrons alone, and count the undoped crystal's own among them.", "The values without an axis are for grains of all orientations side by side. In so low a symmetry the axes are the conductivity's principal ones, which are found anew at each doping and temperature.", "While one sign of carrier conducts, the coefficient depends on how the relaxation time changes with energy, and not on its length. The second set of values has scattering in proportion to the density of states, which in doped crystals missed measurements by more, nearly always falling short, and sometimes had the wrong sign.", "Doping only moves the Fermi level in the static crystal's bands, which is crude at 10²¹ per cm³. Phonon drag and polarons are left out, and whether the crystal can be so doped or so heated isn't calculated.", "The remaining notes are on the crystal's structure and ground state.", "Without spin–orbit coupling, a narrow gap in r²SCAN+rVV10 of a compound of Sb, Te, Hg or Tl can be too wide as well as too narrow."], "caution": "Some of these results are doubtful; see the notes after them.", "structure": {"cell": {"a": 8.429, "b": 8.431, "c": 7.268, "beta": 125.34}, "sites": [["Zn", "4a", 0, 0.1494, 0], ["Sn", "4a", 0.0378, 0.3886, 0.5008], ["Sb", "4a", 0.1316, 0.1097, 0.7513], ["P", "4a", 0.1564, 0.3652, 0.2499]], "relaxed_in": "r²SCAN+rVV10", "starting_structure": "a calculated one from the Open Quantum Materials Database"}, "values": {"net_doping_per_cm3": [1e+18, 1e+19, 1e+20, 1e+21], "seebeck_coefficient_microvolt_per_K": {"300 K": [-282, -153, -82, -41], "600 K": [-461, -287, -161, -78], "900 K": [-298, -381, -228, -110]}, "seebeck_coefficient_with_scattering_by_density_of_states_microvolt_per_K": {"300 K": [-131, -30, -7, -5], "600 K": [-279, -111, -26, -6], "900 K": [-237, -195, -63, -11]}, "seebeck_coefficient_by_axis_microvolt_per_K": {"best conducting": {"300 K": [-284, -153, -79, -40], "600 K": [-455, -281, -154, -77], "900 K": [-218, -369, -220, -107]}, "second": {"300 K": [-291, -152, -76, -42], "600 K": [-459, -281, -158, -81], "900 K": [-363, -381, -228, -114]}, "third": {"300 K": [-259, -156, -97, -42], "600 K": [-479, -310, -181, -78], "900 K": [-403, -407, -244, -108]}}, "conductivity_over_relaxation_time_1e18_per_ohm_m_s": {"300 K": [0.25, 1.9, 14, 85], "600 K": [0.17, 1.6, 12, 81], "900 K": [0.27, 1.2, 11, 74]}, "conductivity_over_relaxation_time_by_axis_1e18_per_ohm_m_s": {"best conducting": {"300 K": [0.35, 2.8, 19, 110], "600 K": [0.24, 2.2, 17, 100], "900 K": [0.41, 1.7, 14, 95]}, "second": {"300 K": [0.25, 2.1, 14, 86], "600 K": [0.17, 1.6, 12, 81], "900 K": [0.26, 1.3, 11, 75]}, "third": {"300 K": [0.14, 0.94, 8.5, 62], "600 K": [0.094, 0.88, 8.0, 58], "900 K": [0.15, 0.78, 7.1, 53]}}, "undoped_seebeck_coefficient_microvolt_per_K": {"300 K": -320, "600 K": -181, "900 K": -138}, "undoped_seebeck_coefficient_with_scattering_by_density_of_states_microvolt_per_K": {"300 K": -736, "600 K": -313, "900 K": -171}, "undoped_seebeck_coefficient_by_axis_microvolt_per_K": {"best conducting": {"300 K": -54, "600 K": -38, "900 K": -37}, "second": {"300 K": -641, "600 K": -346, "900 K": -237}, "third": {"300 K": -735, "600 K": -395, "900 K": -285}}, "undoped_conductivity_over_relaxation_time_1e18_per_ohm_m_s": {"300 K": 3e-05, "600 K": 0.018, "900 K": 0.23}, "undoped_conductivity_over_relaxation_time_by_axis_1e18_per_ohm_m_s": {"best conducting": {"300 K": 5.1e-05, "600 K": 0.031, "900 K": 0.37}, "second": {"300 K": 2.5e-05, "600 K": 0.016, "900 K": 0.2}, "third": {"300 K": 1.4e-05, "600 K": 0.0084, "900 K": 0.12}}, "undoped_carriers_of_each_sign_per_cm3": {"300 K": 76000000000000.0, "600 K": 6.9e+16, "900 K": 1.1e+18}, "fermi_level_above_the_conduction_band_bottom_eV": {"300 K": [0.0, 0.08, 0.22, 0.44], "600 K": [-0.1, 0.02, 0.18, 0.42], "900 K": [-0.21, -0.07, 0.13, 0.4]}, "conductivity_mass_in_electron_masses": {"300 K": [0.11, 0.15, 0.2, 0.33], "600 K": [0.17, 0.18, 0.23, 0.35], "900 K": [0.23, 0.23, 0.26, 0.38]}, "seebeck_mass_in_electron_masses": {"300 K": [0.19, 0.29, 0.61, 1.4], "600 K": [0.4, 0.46, 0.73, 1.4], "900 K": [0.67, 0.7, 0.88, 1.3]}, "highest_power_factor_over_relaxation_time_1e10_W_per_m_K2_s": {"300 K": 15, "600 K": 51, "900 K": 90}, "doping_at_that_power_factor_per_cm3": {"300 K": 6e+20, "600 K": 7e+20, "900 K": 8e+20}, "seebeck_coefficient_at_that_power_factor_microvolt_per_K": {"300 K": -51, "600 K": -89, "900 K": -120}, "with_a_coefficient_of_at_least_100_microvolt_per_K": {"highest_power_factor_over_relaxation_time_1e10_W_per_m_K2_s": {"300 K": 7.1, "600 K": 50}, "doping_at_that_power_factor_per_cm3": {"300 K": 4e+19, "600 K": 5e+20}, "seebeck_coefficient_at_that_power_factor_microvolt_per_K": {"300 K": -101, "600 K": -101}}, "gap_of_these_bands_eV": 0.53}, "ground_state": {"method": "r²SCAN+rVV10", "program": "dft", "energy_above_hull_meV_per_atom": 24, "magnetic_order": "none"}, "notes_on_the_results": {"notes": ["The undoped crystal's own electrons and holes change the coefficient by 10 μV/K or more up to 10¹⁸ per cm³ at 900 K, and the second set's often at heavier doping and lower temperature too. Those values hang on the gap, and on giving electrons and holes the same relaxation time. r²SCAN usually makes a gap too narrow. HSE06 gives these bands a gap of 0.91 eV.", "The bands have a gap of 0.53 eV, against a gap of 0.60 eV without spin–orbit coupling.", "Within 0.3 eV of their bottom, the conduction bands have minima at Γ (one valley), at the zone-boundary point k = (0, 1, 0) (one valley, 0.05 eV higher), at the zone-boundary point k = (1, 0, −0.5) (one valley, 0.12 eV higher), at a point near k = (0, 0, 0.45) (2 valleys, in one spin–orbit branch, 0.25 eV higher) and further off at other points. Here k is in the reciprocal axes of the conventional cell. Valleys with a barrier of under 15 meV between them count as one. Where the coupling parts the spins, a valley that is named for a point may lie beside it.", "The highest power factor is sought among the dopings of 10¹⁷ to 10²¹ per cm³ that give the coefficient the carriers' own sign, and leave the Fermi level within 0.5 eV of the gap. At 300 and 600 K its coefficient is under 100 μV/K in size, so the carriers' own conduction of heat would leave a poor thermoelectric."]}, "run_times": {"this_property": ["r²SCAN single point, 2 runs (8 atoms): 9 s (48 k-points) and 14 s (200 k-points) on 4 vCPUs (Intel Xeon).", "r²SCAN single point with band energies (8 atoms, 120 k-points, bands at 172 k-points): 23 s on 4 vCPUs (AMD EPYC 9R45).", "r²SCAN single point with band energies (8 atoms, 120 k-points, bands at 15 k-points): 3 s on one H100 GPU.", "r²SCAN+SOC single point with band energies, 4 runs (8 atoms, 100 k-points): from 22 s (bands at 63 k-points) to 75 s (bands at 259 k-points) on 16 vCPUs (AMD EPYC), summing to 3.8 min.", "BoltzTraP2, band interpolation and Boltzmann transport (8 atoms, 16 bands, 730 irreducible k-points): 29 s on 4 vCPUs (AMD EPYC).", "BoltzTraP2, band interpolation and search for valleys (8 atoms, 16 bands, 730 irreducible k-points): 27 s on 4 vCPUs (AMD EPYC).", "Together these used 68 vCPU-minutes and 3 s of an H100."]}}